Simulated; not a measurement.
{"material": "amorphous SiO₂/largely crystalline HfO₂ with an oxide layer of 75% P and 25% Ga", "family": "dipole layers between amorphous silica and largely crystalline hafnia", "design": {"dopant": "P", "codopant": "Ga", "share": 25}, "added_cations_1e14_per_cm2": {"Ga": 1.81, "P": 5.44}, "method": "Learned potentials made this structure. NEP89 quenched the two films, and PET-MAD relaxed them, and then, with every mass set to 25 u, melted the middle of the stack at 5000 K, held it at 3200 K for 4.5 ps, cooled it to 1400 K in 9 ps and then to 100 K, and relaxed it. r²SCAN at 500 eV (PAW, Γ point, dipole correction) then relaxed it for up to 12 steps, towards 0.12 eV/Å. Atoms tagged 0 stayed where the potentials put them, and those tagged 2 moved as one body. The undoped stacks' and crystalline oxides' values were calculated beforehand in the DFT code, with the same PAW files. A threshold shift is the vacuum step of a blank, which is the same stack with a layer of HfO₂, less this stack's. In trials with P alone, no chain of bonds joined the silica to the hafnia in 3 of 16 cells. The shift of such a cell is that of two separate faces with the oxide between them, and not of a bonded gate stack.", "check_against_measurements": "This method missed its check: for six elements, differences between mean shifts were 0.32 V off, where 0.25 was allowed and predicting no change gives 0.44. That supports a large change's direction, and not its size. The other quantities are unchecked. No measured shift was compared for Ga. No measured shift was compared for P.", "limits": "There is no silicon channel, gate metal or fixed charge, and the layer was put at the interface by hand. The potentials have no explicit long-range electrostatics. PET-MAD's energies favour large dipoles more than r²SCAN's do, so it probably exaggerates differences between layers. The slab's free faces can set its gap. The melt's height is fixed by an assumed volume for each oxide, which the added thickness mostly repeats.", "note": "This is one small glass. Its step scatters from glass to glass by 0.6 to 1.2 V, depending on the layer, so only the mean of many is a prediction. A state's shares are as the DFT code divides it among the atoms, and another division would give other shares.", "zero_of_the_shifts": "The blank only adds HfO₂ to HfO₂, which should shift nothing, yet its vacuum step lies 0.26 ± 0.05 V from that of the stack with no layer, for an unknown cause. So the zero of these shifts is unsure by about that much, and those from the blank were mostly more negative than the measured ones.", "threshold_shift_of_all_cells_V": {"mean": -0.287, "standard_error": 0.1, "cells": 124, "mean_from_the_stack_with_no_layer": -0.021}, "r2SCAN": {"vacuum_step_hafnia_less_silica_eV": -0.647, "slab_gap_eV": 4.33, "highest_filled_state_shares": {"O": 0.96, "Si": 0.0, "Hf": 0.04, "P": 0.0, "Ga": 0.0}, "lowest_empty_state_shares": {"O": 0.41, "Si": 0.0, "Hf": 0.59, "P": 0.0, "Ga": 0.0}, "threshold_shift_V": -1.207, "largest_force_left_eV_per_angstrom": 0.32, "dopants": {"Ga": {"effective_coordination_number": 4.37, "oxygen_bond_angstrom": 1.925, "share_of_its_oxygens_on_Si": 0.14, "share_of_its_oxygens_on_Hf": 0.57}, "P": {"effective_coordination_number": 3.87, "oxygen_bond_angstrom": 1.537, "share_of_its_oxygens_on_Si": 0.23, "share_of_its_oxygens_on_Hf": 0.55}}, "Si_O_Si_bridges": 43, "oxygens_on_one_Si": 10, "O_O_bonds": 0}, "structure_from_the_learned_potentials": {"cell_angstrom": [10.5, 10.5, 30.0], "elements": "O O O O O O O O O O Si O O Si O Si O Si Si Si O O Si O Si Si O O O O O O O O O Si Si Si Si O O O O Si Si Si Si O O O O O O Si O Si Si Si O Si Si O O O Si O O O O O O O Hf O O Hf O O O Hf Hf O Hf O Hf Hf Hf Hf O Hf O O Hf O O O Hf Hf Hf O O O O O O O O O O O O Hf Hf O Hf Hf O O O Hf O O Hf O O O O O Hf O O O O O O Hf O O Hf O O O O Hf O O O P O P O P O O O O Ga P O O O O Ga O O O O O P P", "tags": "00000010100110011001011100111000000101111111001101010010101110101011111111121122221111221121212211222221111222121122121111112121212212212211222211111111111111111111111111", "positions_angstrom": [[5.554, 1.892, 6.257], [6.562, 4.452, 5.749], [10.26, 9.547, 7.694], [0.335, 1.472, 8.813], [4.855, 10.169, 7.622], [3.696, 0.195, 5.281], [8.469, 5.249, 12.033], [0.95, 10.071, 5.368], [10.043, 9.043, 15.181], [6.982, 8.707, 7.722], [5.445, 3.518, 6.551], [1.731, 7.812, 14.264], [4.606, 0.606, 11.42], [2.313, 3.588, 6.185], [0.058, 5.784, 7.96], [3.424, 7.665, 9.673], [1.358, 4.79, 12.347], [0.138, 5.9, 6.346], [1.889, 1.726, 8.417], [2.795, 8.33, 15.32], [4.656, 7.613, 8.527], [1.94, 7.086, 9.283], [0.143, 8.07, 14.048], [8.084, 3.899, 9.646], [2.177, 0.62, 5.741], [10.296, 10.442, 9.023], [5.559, 5.89, 12.814], [2.115, 10.427, 11.952], [7.291, 0.887, 11.602], [8.821, 9.131, 5.664], [3.919, 3.954, 6.093], [5.776, 3.847, 8.141], [0.394, 7.495, 5.996], [2.238, 0.575, 7.349], [6.264, 9.827, 5.481], [6.031, 10.359, 11.397], [7.304, 8.705, 6.109], [3.184, 0.2, 10.748], [0.966, 5.739, 9.316], [9.884, 6.665, 13.952], [8.871, 0.448, 9.708], [6.107, 5.454, 10.169], [0.066, 8.704, 12.565], [2.374, 4.093, 11.286], [7.601, 5.665, 6.191], [6.919, 4.729, 8.945], [8.816, 1.246, 11.131], [4.276, 0.427, 17.0], [7.612, 5.646, 7.814], [3.985, 4.308, 11.436], [9.173, 5.46, 5.745], [10.012, 0.666, 12.095], [2.057, 3.175, 7.732], [10.387, 9.056, 6.152], [0.514, 9.591, 10.172], [5.102, 0.3, 6.137], [4.95, 5.589, 11.304], [5.566, 8.991, 8.487], [2.043, 4.616, 9.765], [0.582, 9.966, 11.757], [9.075, 4.391, 10.818], [7.103, 7.134, 5.654], [4.022, 6.876, 10.953], [1.957, 2.213, 5.319], [9.008, 5.392, 13.565], [1.336, 4.87, 5.835], [3.311, 9.25, 9.99], [7.565, 5.763, 14.309], [1.935, 2.568, 11.586], [10.211, 5.4, 10.3], [2.876, 1.325, 9.627], [6.06, 9.464, 10.029], [5.854, 4.172, 17.504], [10.34, 2.987, 19.358], [8.596, 7.302, 16.757], [1.308, 7.208, 23.187], [6.487, 0.241, 19.746], [8.366, 7.119, 21.135], [8.308, 5.842, 24.663], [10.058, 4.543, 24.291], [4.81, 1.959, 23.19], [4.81, 5.839, 24.659], [9.617, 4.278, 20.727], [8.539, 1.885, 21.015], [0.624, 3.024, 13.06], [2.272, 0.218, 17.819], [6.556, 9.792, 24.289], [6.561, 4.546, 24.29], [5.538, 5.254, 15.29], [6.673, 2.317, 20.289], [6.556, 8.319, 22.897], [10.47, 7.984, 18.363], [1.307, 1.957, 23.191], [2.118, 4.563, 19.861], [1.307, 8.648, 24.712], [8.306, 0.59, 24.666], [9.589, 9.157, 17.109], [10.112, 7.924, 20.307], [10.056, 9.793, 24.29], [3.059, 3.069, 22.905], [10.058, 3.069, 22.903], [8.305, 8.649, 24.709], [4.811, 3.399, 24.716], [0.197, 0.243, 18.179], [2.621, 1.97, 18.902], [3.076, 9.973, 19.434], [7.688, 4.307, 20.681], [4.804, 0.59, 24.662], [10.058, 8.319, 22.9], [3.058, 8.32, 22.9], [2.172, 9.377, 16.332], [8.307, 7.207, 23.184], [2.982, 6.174, 20.484], [9.695, 5.759, 19.465], [4.807, 7.208, 23.185], [3.059, 4.543, 24.292], [1.282, 1.724, 21.135], [1.309, 5.838, 24.66], [4.797, 6.917, 21.098], [6.585, 6.248, 20.496], [1.327, 7.057, 21.054], [1.883, 2.087, 16.607], [3.103, 1.01, 20.607], [3.256, 6.964, 18.607], [8.309, 3.4, 24.716], [8.69, 9.619, 20.038], [10.055, 5.79, 22.704], [7.594, 5.07, 17.137], [8.308, 1.956, 23.191], [4.799, 2.02, 21.032], [1.307, 3.397, 24.719], [3.05, 0.541, 22.705], [6.404, 3.578, 13.466], [3.058, 5.792, 22.705], [10.054, 0.541, 22.706], [1.436, 3.624, 18.27], [4.807, 8.647, 24.713], [6.555, 0.541, 22.705], [10.182, 0.748, 20.267], [6.666, 2.646, 18.426], [1.305, 0.589, 24.664], [6.56, 5.791, 22.702], [6.561, 3.07, 22.902], [3.056, 9.794, 24.29], [5.716, 0.287, 14.919], [1.058, 1.342, 14.313], [6.43, 8.332, 15.073], [4.758, 1.217, 15.826], [5.429, 6.684, 17.348], [2.118, 2.107, 15.094], [3.716, 4.839, 17.34], [7.308, 9.562, 19.262], [5.377, 2.538, 16.098], [3.304, 6.996, 16.094], [9.655, 4.012, 14.001], [6.004, 9.434, 12.837], [9.364, 5.764, 17.581], [3.918, 6.368, 17.367], [0.348, 4.819, 17.159], [6.696, 8.176, 19.43], [3.525, 1.396, 14.82], [0.608, 9.606, 20.676], [6.955, 6.67, 16.107], [9.398, 2.839, 11.369], [5.57, 4.933, 19.373], [2.118, 3.496, 14.512], [4.074, 8.951, 14.426], [7.76, 9.777, 17.777], [6.182, 4.945, 13.929], [5.577, 9.304, 14.327]]}, "structure_after_r2SCAN": {"cell_angstrom": [10.5, 10.5, 30.0], "elements": "O O O O O O O O O O Si O O Si O Si O Si Si Si O O Si O Si Si O O O O O O O O O Si Si Si Si O O O O Si Si Si Si O O O O O O Si O Si Si Si O Si Si O O O Si O O O O O O O Hf O O Hf O O O Hf Hf O Hf O Hf Hf Hf Hf O Hf O O Hf O O O Hf Hf Hf O O O O O O O O O O O O Hf Hf O Hf Hf O O O Hf O O Hf O O O O O Hf O O O O O O Hf O O Hf O O O O Hf O O O P O P O P O O O O Ga P O O O O Ga O O O O O P P", "tags": "00000010100110011001011100111000000101111111001101010010101110101011111111121122221111221121212211222221111222121122121111112121212212212211222211111111111111111111111111", "positions_angstrom": [[5.554, 1.892, 6.257], [6.562, 4.452, 5.749], [10.26, 9.547, 7.694], [0.335, 1.472, 8.813], [4.855, 10.169, 7.622], [3.696, 0.195, 5.281], [8.517, 5.133, 11.896], [0.95, 10.071, 5.368], [10.277, 8.867, 15.149], [6.982, 8.707, 7.722], [5.445, 3.518, 6.551], [1.814, 7.381, 14.294], [4.627, 0.521, 11.447], [2.313, 3.588, 6.185], [0.058, 5.784, 7.96], [3.44, 7.622, 9.693], [1.996, 5.005, 12.422], [0.138, 5.9, 6.346], [1.889, 1.726, 8.417], [2.946, 7.859, 15.303], [4.656, 7.613, 8.527], [1.926, 7.076, 9.322], [0.31, 7.906, 13.973], [8.099, 3.836, 9.535], [2.177, 0.62, 5.741], [10.296, 10.442, 9.023], [5.573, 5.672, 12.823], [2.119, 10.53, 11.93], [7.278, 0.686, 11.666], [8.821, 9.131, 5.664], [3.919, 3.954, 6.093], [5.776, 3.847, 8.141], [0.394, 7.495, 5.996], [2.238, 0.575, 7.349], [6.264, 9.827, 5.481], [6.017, 10.211, 11.41], [7.304, 8.705, 6.109], [3.206, 0.179, 10.739], [1.012, 5.681, 9.297], [9.809, 6.681, 13.739], [8.858, 0.357, 9.702], [6.23, 5.53, 10.167], [0.43, 8.576, 12.525], [2.59, 4.144, 11.171], [7.601, 5.665, 6.191], [6.919, 4.729, 8.945], [8.782, 1.072, 11.174], [4.499, 0.013, 16.911], [7.612, 5.646, 7.814], [4.214, 4.141, 11.177], [9.173, 5.46, 5.745], [9.906, 0.382, 12.123], [2.057, 3.175, 7.732], [10.387, 9.056, 6.152], [0.578, 9.6, 10.136], [5.102, 0.3, 6.137], [5.044, 5.52, 11.267], [5.566, 8.991, 8.487], [2.222, 4.67, 9.676], [0.64, 9.923, 11.731], [9.104, 4.156, 10.746], [7.103, 7.134, 5.654], [4.068, 6.785, 10.944], [1.957, 2.213, 5.319], [9.047, 5.332, 13.404], [1.336, 4.87, 5.835], [3.318, 9.202, 10.042], [7.626, 5.506, 14.238], [1.866, 2.748, 11.559], [10.38, 5.058, 10.307], [2.886, 1.329, 9.637], [6.056, 9.398, 10.01], [6.19, 3.762, 17.361], [10.63, 2.555, 19.424], [8.95, 6.916, 16.642], [1.586, 6.693, 23.174], [6.78, -0.233, 19.689], [8.675, 6.619, 21.12], [8.586, 5.328, 24.65], [10.336, 4.028, 24.278], [5.088, 1.444, 23.177], [5.088, 5.325, 24.646], [9.81, 3.841, 20.742], [8.816, 1.419, 21.001], [1.162, 3.415, 13.293], [2.558, -0.217, 17.796], [6.834, 9.277, 24.276], [6.839, 4.032, 24.277], [5.643, 4.647, 15.176], [6.945, 1.799, 20.27], [6.834, 7.805, 22.884], [10.746, 7.512, 18.335], [1.585, 1.443, 23.178], [2.518, 4.156, 19.748], [1.585, 8.133, 24.699], [8.584, 0.075, 24.653], [9.922, 8.772, 17.1], [10.399, 7.45, 20.282], [10.334, 9.279, 24.277], [3.337, 2.554, 22.892], [10.336, 2.555, 22.89], [8.583, 8.134, 24.696], [5.089, 2.885, 24.703], [0.487, -0.186, 18.19], [2.884, 1.507, 18.909], [3.357, 9.512, 19.386], [7.891, 3.814, 20.675], [5.082, 0.075, 24.649], [10.336, 7.804, 22.887], [3.336, 7.806, 22.887], [2.357, 8.901, 16.348], [8.585, 6.693, 23.171], [3.282, 5.794, 20.394], [9.904, 5.26, 19.402], [5.085, 6.693, 23.172], [3.337, 4.028, 24.279], [1.572, 1.225, 21.128], [1.587, 5.324, 24.647], [5.081, 6.43, 21.083], [6.881, 5.803, 20.463], [1.591, 6.555, 21.02], [2.15, 1.708, 16.6], [3.383, 0.52, 20.597], [3.629, 6.568, 18.524], [8.587, 2.886, 24.703], [8.976, 9.148, 20.027], [10.333, 5.276, 22.691], [7.901, 4.688, 16.947], [8.586, 1.442, 23.178], [5.075, 1.534, 21.013], [1.585, 2.882, 24.706], [3.328, 0.027, 22.692], [6.627, 3.369, 13.13], [3.336, 5.278, 22.692], [10.332, 0.026, 22.693], [1.679, 3.158, 18.299], [5.086, 8.133, 24.7], [6.833, 0.027, 22.692], [10.47, 0.267, 20.291], [6.873, 2.267, 18.437], [1.583, 0.074, 24.651], [6.838, 5.277, 22.689], [6.839, 2.555, 22.889], [3.334, 9.28, 24.277], [5.891, -0.126, 14.818], [1.309, 1.452, 14.214], [6.652, 7.965, 14.885], [5.0, 0.811, 15.751], [5.715, 6.422, 17.095], [2.428, 1.919, 15.111], [4.113, 4.446, 17.278], [7.618, 9.089, 19.225], [5.725, 2.069, 16.03], [3.479, 6.511, 16.022], [9.908, 4.073, 13.859], [5.979, 9.108, 12.71], [9.658, 5.347, 17.508], [4.25, 5.974, 17.258], [0.625, 4.347, 17.133], [7.004, 7.708, 19.384], [3.75, 1.088, 14.778], [0.904, 9.119, 20.661], [7.287, 6.368, 16.018], [9.289, 2.633, 11.305], [5.978, 4.696, 19.145], [2.641, 3.385, 14.75], [4.218, 8.523, 14.423], [8.078, 9.322, 17.75], [6.268, 4.612, 13.808], [5.706, 8.902, 14.223]]}, "run_times": ["melt and quench of 2 cells with the learned potential PET-MAD, 64 runs (170 atoms): 2,056 to 5,456 s each on 4 vCPUs (AMD EPYC, Intel Xeon).", "r²SCAN relaxation, 127 runs (170 atoms): 117 to 1,226 s each on 16 vCPUs (AMD EPYC, Intel Xeon).", "HSE06 single point, 4 runs (170 atoms): 515 to 1,251 s each on 16 vCPUs (AMD EPYC, Intel Xeon)."]}